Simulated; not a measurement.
{"formula": "Ti8AgZn3", "space_group": "P4/mmm", "property": "electric field gradients and quadrupole couplings", "method": {"name": "r²SCAN", "program": "dft", "known_error": "In our tests on 74 crystals, 83 quadrupole couplings of various elements lay typically 10% from the measured ones, and within 25% four times in five, though small ones can be far off."}, "notes": ["The gradients are for atoms at rest. Vzz is the tensor's principal value of largest size. A coupling is the size of eQVzz/h, for the isotope's tabulated quadrupole moment Q (Stone, IAEA, INDC(NDS)-0833, 2021). A site's number counts its element's sites in the structure's order."], "caution": "Some of these results are doubtful; see the notes after them.", "values": {"sites": {"Ti1": {"Vzz_1e21_V_per_m2": 0.66, "asymmetry": 0.0, "isotope": "49Ti", "quadrupole_coupling_size_MHz": 3.96, "highest_NQR_line_MHz": 0.848}, "Ti2": {"Vzz_1e21_V_per_m2": 1.04, "asymmetry": 0.0, "isotope": "49Ti", "quadrupole_coupling_size_MHz": 6.2, "highest_NQR_line_MHz": 1.33}, "Ti3": {"Vzz_1e21_V_per_m2": 0.81, "asymmetry": 0.0, "isotope": "49Ti", "quadrupole_coupling_size_MHz": 4.82, "highest_NQR_line_MHz": 1.03}, "Ti4": {"Vzz_1e21_V_per_m2": 0.76, "asymmetry": 0.0, "isotope": "49Ti", "quadrupole_coupling_size_MHz": 4.54, "highest_NQR_line_MHz": 0.972}, "Ag": {"Vzz_1e21_V_per_m2": -6.56, "asymmetry": 0.0}, "Zn1": {"Vzz_1e21_V_per_m2": -1.31, "asymmetry": 0.0, "Vzz_axis": "along c", "isotope": "67Zn", "quadrupole_coupling_size_MHz": 3.87, "highest_NQR_line_MHz": 1.16}, "Zn2": {"Vzz_1e21_V_per_m2": -1.05, "asymmetry": 0.0, "Vzz_axis": "along c", "isotope": "67Zn", "quadrupole_coupling_size_MHz": 3.11, "highest_NQR_line_MHz": 0.933}}}, "structure": {"cell": {"a": 3, "c": 21.769}, "sites": [["Ti", "2g", 0, 0, 0.1749], ["Ti", "2g", 0, 0, 0.3348], ["Ti", "2h", 0.5, 0.5, 0.0908], ["Ti", "2h", 0.5, 0.5, 0.4196], ["Ag", "1a", 0, 0, 0], ["Zn", "1b", 0, 0, 0.5], ["Zn", "2h", 0.5, 0.5, 0.255]], "relaxed_in": "r²SCAN", "starting_structure": "a guess, made by putting other elements into another crystal's structure, and relaxing or resizing it with learned potentials"}, "ground_state": {"method": "r²SCAN", "program": "dft", "energy_above_hull_meV_per_atom": 1, "magnetic_order": "none"}, "notes_on_the_results": {"notes": ["At Ti1, Ti2, Ti3, Ti4 and Ag, a coarser mesh of k-points may change the gradient by up to a quarter, or by 0.04 × 10²¹ V/m² where it is small."]}, "run_times": {"this_property": ["r²SCAN single point with electric field gradients (12 atoms, 900 k-points): 14 s on 16 vCPUs (AMD EPYC).", "r²SCAN single point with electric field gradients (12 atoms, 576 k-points): 35 s on 4 vCPUs (AMD EPYC).", "Together these used 6.1 vCPU-minutes."]}}